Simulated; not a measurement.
{"formula": "Li3NdSb2", "space_group": "P-3m1", "property": "relaxed structure and formation energy", "method": {"name": "r²SCAN", "program": "our DFT code", "known_error": "On compounds of trivalent lanthanides with 4f in the core in our tests, it missed measured volumes by 1.5% and five formation enthalpies by 0.1 eV per atom on average. Its competing phases and elements may have used one too. Put on one zero, their energies agreed within 0.13 meV per atom in nine of ten, but about one magnetic run in fifty ended in another state."}, "notes": ["A learned potential took the relaxation's first steps, and DFT finished it. No distortion of lower symmetry was looked for, except any that an order of spins or orbitals brings, so the crystal may be unstable against one.", "The values with spin–orbit coupling rest on a further run, with no atom moved. All the others leave it out. The coupling's change in the states at the Fermi level is from a coarse mesh of k-points, which in our tests left it up to 0.06 per eV per atom off.", "The hull is built from a list of measured and predicted phases of these elements, in the same method. Most of those were relaxed by a learned potential and then loosely by DFT, which in a few left the potential's cell as it was.", "A label such as Li1 counts that element's sites, in the structure's order.", "Our list of phases has no other structure of this formula, so none was compared.", "Nd is calculated as trivalent, with its 4f electrons held in the core, so their moment and levels are left out. Its PAW file is pslibrary's, regenerated with an added f projector that was set by agreement with VASP.", "Holding 4f in the core leaves false steps in formation energy from one lanthanide to the next. The energy above the hull mostly cancels these steps. A frozen 4f shell overstates the lanthanides' contraction. In our r²SCAN tests against measured cells, insulators' volumes were typically 2% too large with Pr or Nd and 1 to 2% too small with Dy to Tm, against 0.5% too large with Y, La or Lu.", "Its values with spin–orbit coupling are our DFT code's without it, plus the changes that VASP finds in r²SCAN, since our DFT code can't add it with our PAW files that hold 4f electrons in the core."], "caution": "Some of these results are doubtful; see the notes after them.", "values": {"formation_energy_eV_per_atom": -0.998, "energy_above_hull_meV_per_atom": 0, "band_gap_eV": 0.0, "states_at_fermi_level_per_eV_per_atom": 0.016, "unenhanced_sommerfeld_coefficient_mJ_per_K2_per_mol_of_atoms": 0.04, "density_g_per_cm3": 5.05, "volume_Å3_per_atom": 22.38, "magnetic_order_without_4f_moments": "none", "formation_energy_with_spin_orbit_eV_per_atom": -0.996, "band_gap_with_spin_orbit_eV": 0.0, "states_at_fermi_level_with_spin_orbit_per_eV_per_atom": 0.03, "dimensions_of_bonding": 3, "is_polar": false, "nearest_neighbours_Å": {"Li–Sb": 2.75, "Li–Li": 2.86, "Nd–Sb": 3.25}, "neighbours": {"Li1": "6 Li at 2.86 Å, 6 Sb at 3.20 Å and 2 Nd at 3.68 Å", "Li2": "4 Sb (3 at 2.75 and 1 at 2.86 Å), 3 Li at 2.86 Å and 3 Nd at 3.72 Å [3 more Li at 3.40 Å]", "Nd": "6 Sb at 3.25 Å and 8 Li (2 at 3.68 and 6 at 3.72 Å)", "Sb": "7 Li (3 at 2.75, 1 at 2.86 and 3 at 3.20 Å) and 3 Nd at 3.25 Å"}, "lowest_mixture_of_other_formulas": [{"formula": "Li3Sb", "space_group": "P6_3/mmc", "share_of_atoms": 0.667, "formation_energy_eV_per_atom": -0.742, "structure_is_from": "the Materials Project"}, {"formula": "NdSb", "space_group": "Fm-3m", "share_of_atoms": 0.333, "formation_energy_eV_per_atom": -1.449, "structure_is_from": "the Materials Project"}], "energy_above_that_mixture_meV_per_atom": -20}, "structure": {"cell": {"a": 4.592, "c": 7.353}, "sites": [["Li", "1a", 0, 0, 0], ["Li", "2d", "1/3", "2/3", 0.1451], ["Nd", "1b", 0, 0, 0.5], ["Sb", "2d", "1/3", "2/3", 0.7556]], "relaxed_in": "r²SCAN", "before_relaxation": {"source": "a calculated one from the Materials Project", "space_group": "P-3m1", "cell": {"a": 4.593, "c": 7.346}, "sites": [["Li", "1a", 0, 0, 0], ["Li", "2d", "1/3", "2/3", 0.1467], ["Nd", "1b", 0, 0, 0.5], ["Sb", "2d", "1/3", "2/3", 0.7555]]}}, "notes_on_the_results": {"notes": ["The states at the Fermi level are averaged over about 0.1 eV. The mesh of k-points doesn't resolve so few, so they and the Sommerfeld coefficient are only rough.", "The formation energy is relative to bcc Li, double hcp Nd and rhombohedral Sb.", "The relaxed crystal is itself among the listed phases, one from the Materials Project, and the Materials Project or the COD lists a sample in its space group.", "No moments survive from a start with parallel spins.", "Any gap is under 0.05 eV, as the valence and conduction bands touch or nearly do.", "In VASP's r²SCAN it has no gap with spin–orbit coupling, as the valence and conduction bands overlap by at least 0.16 eV. Without it there is none, as they overlap by at least 0.02 eV. The two overlaps come from different k-points, so a change in them needn't all be the coupling's.", "Its bands, in r²SCAN, touch or overlap only slightly, and that functional can close a real gap."]}, "run_times": {"relaxation_and_ground_state": ["Our DFT code, r²SCAN single point, 4 runs (6 atoms): from 5 s (288 k-points, light settings) to 9 s (847 k-points) on 4 vCPUs (AMD EPYC), summing to 29 s.", "Our DFT code, r²SCAN relaxation (6 atoms, 320 k-points, 5 steps): 10 s on 4 vCPUs (AMD EPYC).", "Our DFT code, r²SCAN single point with band energies, 2 runs (6 atoms, 450 k-points): 5 s (bands at 11 k-points) and 12 s (bands at 207 k-points) on 4 vCPUs (AMD EPYC).", "Our DFT code, r²SCAN single point with band energies (6 atoms, 450 k-points, bands at 666 k-points): 10 s on 16 vCPUs (AMD EPYC)."]}}